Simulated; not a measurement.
{"material": "amorphous SiO₂/largely crystalline HfO₂ with an oxide layer of 75% La and 25% Li", "family": "dipole layers between amorphous silica and largely crystalline hafnia", "design": {"dopant": "La", "codopant": "Li", "share": 25}, "added_cations_1e14_per_cm2": {"La": 5.44, "Li": 1.81}, "method": "Learned potentials made this structure. NEP89 quenched the two films, and PET-MAD relaxed them, and then, with every mass set to 25 u, melted the middle of the stack at 5000 K, held it at 3200 K for 4.5 ps, cooled it to 1400 K in 9 ps and then to 100 K, and relaxed it. r²SCAN in our DFT code at 500 eV (PAW, Γ point, dipole correction) then relaxed it for up to 12 steps, towards 0.12 eV/Å. Atoms tagged 0 stayed where the potentials put them, and those tagged 2 moved as one body. The undoped stacks' and crystalline oxides' values were calculated beforehand in our DFT code, with the same PAW files. A threshold shift is the vacuum step of a blank, which is the same stack with a layer of HfO₂, less this stack's.", "check_against_measurements": {"summary": "This method missed its check against measured shifts twice. At first, against the stack with no layer, only three of La, Al, Y, Mg and Sc had the right sign, where four were asked. The blank was brought in after that, and Ti, Ta, Sr and three lanthanides were tried, the last with Y standing in for them in the melt. Differences between layers were then 0.32 V off (root mean square), where 0.25 was allowed and predicting no change gives 0.44. Against the blank, ten of the 11 shifts were too negative, and two of the three measured as positive weren't reproduced. The most negative shift was about twice the largest reported for it, and for the four new elements with negative measured shifts, differences were no better than predicting none. So the check supports a large change's direction, and not its size. Most measured doses are unknown, and two values are inferred from abstracts. The other elements, and the gap, thickness and energy, are unchecked.", "properties": {"threshold shift": {"bar": "missed, with differences between layers 0.32 V off, where 0.25 was allowed and predicting no change gives 0.44, and two of three measured positive shifts not reproduced", "least_change_taken_as_resolved": "0.75 V"}}}, "limits": "There is no silicon channel, gate metal or fixed charge, and the layer was put at the interface by hand. The potentials have no explicit long-range electrostatics. PET-MAD's energies favour large dipoles more than r²SCAN's do, so it probably exaggerates differences between layers. The slab's free faces can set its gap. The melt's height is fixed by an assumed volume for each oxide, which the added thickness mostly repeats.", "zero_of_the_shifts": "The blank only adds HfO₂ to HfO₂, which should shift nothing, yet its vacuum step lies 0.26 ± 0.05 V from that of the stack with no layer, for an unknown cause. So the zero of these shifts is unsure by about that much, and those from the blank were mostly more negative than the measured ones.", "cells": 127, "threshold_shift_V": {"mean": -0.738, "standard_error": 0.068}, "added_thickness_angstrom": {"mean": 2.41, "standard_error": 0.024}, "slab_gap_r2SCAN_plus_HSE06_opening_eV": {"mean": 5.02, "standard_error": 0.059}, "energy_per_cation_from_crystalline_oxide_eV": {"mean": -0.612, "standard_error": 0.032}, "single_cells_shifts_V": [-1.2, -0.13, -0.72, -2.65, -0.98, -0.8, -0.54, -1.35, -0.75, -0.68, -0.21, -0.86, -1.06, -0.93, -0.78, -0.36, -1.35, -0.27, 0.39, -1.15, -0.96, -2.23, -0.81, -0.59, 0.91, -1.64, -1.82, -0.49, 0.09, 0.17, -1.9, -1.18, 0.42, -0.53, -1.66, -1.2, -0.84, -1.16, -1.58, -0.81, 0.84, -1.35, 0.03, -0.48, -2.03, -0.43, -0.33, -0.06, -0.18, -0.23, -1.84, 1.22, -0.55, 0.14, -0.52, -0.71, -0.96, -0.12, -0.69, -0.62, -0.95, -0.49, 0.05, -0.72, -1.83, -0.67, -0.54, -1.37, -2.18, -0.16, -0.66, 1.45, -0.43, -1.79, -0.68, -1.62, -1.07, -1.53, -0.32, -2.0, -0.67, -1.72, -1.37, -0.54, -1.01, -0.82, -0.03, -0.83, -0.75, -2.13, -1.32, 0.71, -0.16, -1.32, -0.1, -0.84, -1.22, -0.94, -0.05, -1.37, -1.43, -0.16, -0.64, 0.87, -0.92, -2.01, -0.58, -0.28, -0.8, -0.2, -1.57, -0.34, -1.96, -0.2, -1.12, -2.14, 0.01, 0.76, -1.24, 0.2, -1.03, 0.69, -0.5, -0.24, -0.85, -0.4, -0.63], "report": "Means over 127 cells, each ± its standard error. Of its oxygens, 48% also bind Si and 60% Hf. Its depths have a standard deviation of 1.9 Å.\nLi: effective coordination number 3.2, with Li–O bonds of 1.97 Å. Of its oxygens, 62% also bind Si and 44% Hf. Its depths have a standard deviation of 3.2 Å.\nAgainst the stack with no layer, Si–O–Si bridges change by −2.3 ± 0.2 a cell, and oxygens on just one Si by +4.8 ± 0.3. Against the blank, whose HfO₂ itself opens about two bridges, they change by −0.3 ± 0.2 and +0.7 ± 0.3.\nCells with an O–O bond: 1.\nThickness added to the stack with no layer: +2.41 ± 0.02 Å. The melt was held 2.49 Å taller, by an assumed 34.3 Å³ for each added cation with its oxygen, so this thickness mostly repeats an input.\nGap of the whole slab: 5.02 ± 0.06 eV, against 5.09 in the blank. It is r²SCAN's mean of 3.99 eV, plus the 1.03 eV that HSE06 adds in 4 of the cells.\nIn r²SCAN the highest filled state lies 94% on O, with 27% in the two unmelted outer layers. In r²SCAN the lowest empty state lies 44% on O, 32% on Hf, 17% on La, 6% on Si, with 54% in the two unmelted outer layers. A state's shares are as our DFT code divides it among the atoms, and another division would give other shares.\nEnergy to take in a cation from La₂O₃ (space group 164, relaxed in r²SCAN in VASP) and Li₂O (space group 225, relaxed in r²SCAN in VASP): −0.61 ± 0.03 eV. It includes what the fast quench leaves in the glass.\nr²SCAN's root mean square force on the melted atoms was 0.19 eV/Å before it relaxed them. The largest force left in a cell has a median of 0.10 eV/Å, and is at most 2.69.", "run_times": ["melt and quench of 2 cells with the learned potential PET-MAD, 64 runs (162 atoms): 2,010 to 5,324 s each on 4 vCPUs (AMD EPYC, Intel Xeon).", "r²SCAN relaxation in our DFT code, 127 runs (162 atoms): 122 to 1,111 s each on 16 vCPUs (AMD EPYC, Intel Xeon).", "HSE06 single point in our DFT code, 4 runs (162 atoms): 418 to 564 s each on 16 vCPUs (AMD EPYC)."]}